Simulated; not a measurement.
{"material": "amorphous SiO₂/largely crystalline HfO₂ with an oxide layer of 75% Mg and 25% Ga", "family": "dipole layers between amorphous silica and largely crystalline hafnia", "design": {"dopant": "Ga", "codopant": "Mg", "share": 75}, "added_cations_1e14_per_cm2": {"Ga": 1.81, "Mg": 5.44}, "method": "Learned potentials made this structure. NEP89 quenched the two films, and PET-MAD relaxed them, and then, with every mass set to 25 u, melted the middle of the stack at 5000 K, held it at 3200 K for 4.5 ps, cooled it to 1400 K in 9 ps and then to 100 K, and relaxed it. r²SCAN at 500 eV (PAW, Γ point, dipole correction) then relaxed it for up to 12 steps, towards 0.12 eV/Å. Atoms tagged 0 stayed where the potentials put them, and those tagged 2 moved as one body. The undoped stacks' and crystalline oxides' values were calculated beforehand in the DFT code, with the same PAW files. A threshold shift is the vacuum step of a blank, which is the same stack with a layer of HfO₂, less this stack's.", "check_against_measurements": "This method missed its check: for six elements, differences between mean shifts were 0.32 V off, where 0.25 was allowed and predicting no change gives 0.44. That supports a large change's direction, and not its size. The other quantities are unchecked. No measured shift was compared for Ga.", "limits": "There is no silicon channel, gate metal or fixed charge, and the layer was put at the interface by hand. The potentials have no explicit long-range electrostatics. PET-MAD's energies favour large dipoles more than r²SCAN's do, so it probably exaggerates differences between layers. The slab's free faces can set its gap. The melt's height is fixed by an assumed volume for each oxide, which the added thickness mostly repeats.", "note": "This is one small glass. Its step scatters from glass to glass by 0.6 to 1.2 V, depending on the layer, so only the mean of many is a prediction. A state's shares are as the DFT code divides it among the atoms, and another division would give other shares.", "zero_of_the_shifts": "The blank only adds HfO₂ to HfO₂, which should shift nothing, yet its vacuum step lies 0.26 ± 0.05 V from that of the stack with no layer, for an unknown cause. So the zero of these shifts is unsure by about that much, and those from the blank were mostly more negative than the measured ones. This layer's mean shift is negative from the blank and positive from the stack with no layer, so the calculation doesn't show which way it moves a threshold.", "threshold_shift_of_all_cells_V": {"mean": -0.257, "standard_error": 0.077, "cells": 128, "mean_from_the_stack_with_no_layer": 0.007}, "r2SCAN": {"vacuum_step_hafnia_less_silica_eV": -2.318, "slab_gap_eV": 3.05, "highest_filled_state_shares": {"O": 0.95, "Si": 0.04, "Hf": 0.0, "Mg": 0.01, "Ga": 0.0}, "lowest_empty_state_shares": {"O": 0.52, "Si": 0.03, "Hf": 0.28, "Mg": 0.02, "Ga": 0.14}, "threshold_shift_V": 1.584, "largest_force_left_eV_per_angstrom": 0.472, "dopants": {"Ga": {"effective_coordination_number": 4.01, "oxygen_bond_angstrom": 1.855, "share_of_its_oxygens_on_Si": 0.5, "share_of_its_oxygens_on_Hf": 0.5}, "Mg": {"effective_coordination_number": 4.29, "oxygen_bond_angstrom": 2.026, "share_of_its_oxygens_on_Si": 0.79, "share_of_its_oxygens_on_Hf": 0.42}}, "Si_O_Si_bridges": 39, "oxygens_on_one_Si": 18, "O_O_bonds": 0}, "structure_from_the_learned_potentials": {"cell_angstrom": [10.5, 10.5, 28.0], "elements": "O O Si O O O O O O O Si O O O Si Si O O Si Si O O Si Si O O Si O Si Si O Si Si Si Si Si O Si Si O Si O Si O O O O O Si O O O O O O Si O O O O O O O Si O O Si O O O O O O Hf Hf Hf O O O Hf O O O O O Hf O O O Hf Hf Hf O O O Hf O O O O O Hf O O O O O O O Hf O O O O Hf O Hf O O Hf Hf O O O Hf O O O O O Hf O Hf Hf Hf Hf O Hf O O O Hf O Hf Mg O O O O O O O Mg Ga Mg O Ga O Mg Mg Mg", "tags": "10100010110100101111011010000011100011111111101011110000100000100001011122112221211122111112122221211212212122121111121221112222222111121112222111111111111111111", "positions_angstrom": [[5.904, 2.15, 12.406], [10.096, 2.97, 6.034], [3.777, 9.12, 10.736], [10.276, 7.886, 8.158], [8.275, 9.634, 7.514], [0.673, 5.413, 7.276], [7.758, 3.306, 10.271], [6.567, 9.819, 5.369], [1.239, 6.441, 9.722], [9.127, 8.784, 14.735], [7.968, 6.648, 6.383], [7.512, 7.04, 15.655], [10.433, 0.871, 7.579], [6.603, 4.826, 8.375], [7.78, 7.976, 14.344], [10.237, 1.318, 6.024], [3.517, 2.618, 11.049], [2.19, 4.128, 15.28], [2.543, 3.095, 14.061], [1.289, 7.22, 11.158], [8.426, 7.992, 5.528], [3.721, 0.198, 10.282], [4.785, 3.18, 11.832], [3.906, 7.888, 7.933], [0.945, 9.73, 13.953], [9.047, 0.356, 5.4], [1.273, 0.52, 8.41], [5.052, 3.951, 6.554], [8.095, 9.594, 5.901], [8.754, 8.41, 8.466], [5.467, 4.336, 10.916], [4.942, 8.47, 13.486], [3.393, 1.715, 9.723], [2.573, 0.771, 5.87], [4.541, 2.48, 7.005], [5.128, 10.182, 6.034], [4.906, 8.924, 11.929], [9.891, 10.082, 14.045], [8.84, 2.196, 15.177], [10.422, 7.955, 11.516], [6.833, 4.65, 10.01], [7.846, 7.199, 12.99], [0.551, 4.599, 12.25], [1.557, 5.877, 12.096], [9.929, 5.092, 13.319], [2.347, 10.496, 7.306], [2.648, 1.564, 14.551], [4.578, 6.407, 7.784], [9.387, 3.073, 9.962], [10.297, 4.052, 10.926], [7.654, 5.763, 10.835], [9.436, 1.564, 10.524], [7.896, 7.128, 7.952], [5.435, 1.147, 6.716], [3.135, 2.264, 6.208], [9.962, 4.317, 6.997], [7.831, 2.083, 13.945], [4.354, 2.448, 8.611], [2.32, 7.533, 7.695], [6.473, 6.124, 6.026], [8.878, 5.3, 6.273], [1.109, 0.936, 5.189], [4.266, 8.347, 9.425], [0.96, 6.769, 8.17], [9.624, 3.639, 8.443], [4.681, 8.892, 6.92], [5.628, 5.337, 7.177], [1.916, 1.861, 9.105], [3.78, 10.468, 5.11], [8.502, 8.887, 9.963], [2.502, 8.314, 11.337], [0.979, 9.99, 9.564], [5.818, 5.817, 20.879], [7.073, 2.315, 22.46], [8.678, 7.683, 17.303], [5.852, 2.798, 14.517], [8.542, 5.819, 21.066], [5.819, 2.315, 20.878], [5.781, 0.566, 22.835], [0.785, 9.367, 18.834], [5.78, 7.572, 22.835], [9.696, 0.8, 15.21], [2.063, 0.436, 18.826], [4.535, 4.401, 18.988], [0.526, 4.067, 22.827], [9.658, 7.567, 21.353], [4.785, 6.245, 17.011], [9.895, 7.505, 19.12], [4.906, 3.873, 15.92], [1.168, 2.288, 18.853], [5.864, 5.868, 18.761], [7.076, 9.314, 22.46], [5.242, 1.113, 15.903], [3.294, 2.318, 21.074], [5.822, 9.312, 20.877], [9.656, 4.067, 21.352], [0.527, 0.566, 22.828], [4.672, 0.348, 19.152], [8.543, 9.316, 21.066], [7.89, 2.185, 16.55], [10.178, 2.242, 17.586], [4.406, 7.57, 21.365], [4.945, 9.207, 17.138], [8.223, 7.565, 22.883], [2.968, 4.067, 22.887], [1.981, 7.74, 18.899], [5.78, 4.069, 22.835], [9.608, 3.587, 15.443], [8.221, 4.067, 22.879], [1.818, 9.316, 22.46], [1.848, 4.203, 18.752], [0.526, 7.567, 22.828], [2.484, 9.586, 16.631], [6.491, 9.078, 14.163], [3.41, 4.359, 17.186], [7.297, 4.951, 17.759], [8.951, 4.001, 17.424], [0.569, 5.811, 20.871], [4.913, 6.989, 13.993], [1.82, 5.815, 22.459], [7.075, 5.817, 22.46], [9.939, 9.314, 17.324], [9.954, 5.849, 16.96], [6.74, 4.492, 14.127], [9.657, 0.568, 21.354], [3.291, 9.32, 21.074], [2.967, 0.568, 22.89], [3.292, 5.819, 21.073], [0.566, 2.315, 20.872], [8.223, 0.566, 22.882], [4.407, 0.568, 21.366], [9.83, 4.299, 19.186], [6.195, 9.444, 18.836], [8.806, 0.57, 17.647], [3.708, 0.608, 17.475], [4.408, 4.069, 21.363], [7.214, 7.615, 18.626], [3.45, 7.726, 17.495], [4.633, 7.618, 19.198], [0.568, 9.312, 20.872], [8.539, 2.316, 21.066], [1.82, 2.317, 22.459], [2.966, 7.567, 22.888], [0.794, 5.927, 18.7], [7.972, 1.501, 11.998], [1.411, 3.375, 12.93], [2.216, 6.108, 17.071], [7.469, 9.59, 16.836], [4.054, 9.504, 14.364], [2.856, 2.38, 17.452], [7.452, 0.432, 19.013], [10.046, 0.489, 19.297], [8.566, 7.448, 11.216], [5.957, 9.953, 15.741], [5.759, 5.768, 15.275], [9.185, 10.465, 12.657], [2.435, 10.245, 14.762], [4.071, 3.489, 13.36], [10.029, 10.015, 10.804], [7.98, 5.256, 12.841], [0.382, 5.011, 15.115]]}, "structure_after_r2SCAN": {"cell_angstrom": [10.5, 10.5, 28.0], "elements": "O O Si O O O O O O O Si O O O Si Si O O Si Si O O Si Si O O Si O Si Si O Si Si Si Si Si O Si Si O Si O Si O O O O O Si O O O O O O Si O O O O O O O Si O O Si O O O O O O Hf Hf Hf O O O Hf O O O O O Hf O O O Hf Hf Hf O O O Hf O O O O O Hf O O O O O O O Hf O O O O Hf O Hf O O Hf Hf O O O Hf O O O O O Hf O Hf Hf Hf Hf O Hf O O O Hf O Hf Mg O O O O O O O Mg Ga Mg O Ga O Mg Mg Mg", "tags": "10100010110100101111011010000011100011111111101011110000100000100001011122112221211122111112122221211212212122121111121221112222222111121112222111111111111111111", "positions_angstrom": [[5.886, 2.384, 12.61], [10.096, 2.97, 6.034], [3.762, 9.211, 10.647], [10.276, 7.886, 8.158], [8.275, 9.634, 7.514], [0.673, 5.413, 7.276], [7.775, 3.362, 10.277], [6.567, 9.819, 5.369], [1.232, 6.5, 9.735], [9.003, 9.196, 14.685], [7.968, 6.648, 6.383], [7.291, 7.595, 15.562], [10.433, 0.871, 7.579], [6.603, 4.826, 8.375], [7.658, 8.378, 14.182], [10.237, 1.318, 6.024], [3.539, 2.619, 11.085], [2.153, 4.693, 15.125], [2.493, 3.507, 14.062], [1.321, 7.331, 11.14], [8.426, 7.992, 5.528], [3.679, 0.255, 10.17], [4.75, 3.297, 11.877], [3.906, 7.888, 7.933], [0.776, 10.245, 13.774], [9.047, 0.356, 5.4], [1.273, 0.52, 8.41], [5.052, 3.951, 6.554], [8.095, 9.594, 5.901], [8.754, 8.41, 8.466], [5.463, 4.382, 10.899], [4.827, 8.896, 13.365], [3.363, 1.782, 9.709], [2.573, 0.771, 5.87], [4.541, 2.48, 7.005], [5.128, 10.182, 6.034], [4.935, 9.147, 11.786], [9.706, 10.522, 13.919], [8.922, 2.932, 14.736], [10.464, 8.062, 11.545], [6.835, 4.705, 10.006], [7.782, 7.443, 12.946], [0.549, 4.791, 12.174], [1.666, 5.984, 12.058], [9.955, 5.513, 13.124], [2.347, 10.496, 7.306], [2.541, 2.033, 14.781], [4.578, 6.407, 7.784], [9.423, 3.143, 9.957], [10.315, 4.162, 10.884], [7.649, 5.832, 10.821], [9.49, 1.639, 10.476], [7.896, 7.128, 7.952], [5.435, 1.147, 6.716], [3.135, 2.264, 6.208], [9.962, 4.317, 6.997], [8.287, 3.12, 13.296], [4.354, 2.448, 8.611], [2.32, 7.533, 7.695], [6.473, 6.124, 6.026], [8.878, 5.3, 6.273], [1.109, 0.936, 5.189], [4.272, 8.358, 9.411], [0.96, 6.769, 8.17], [9.624, 3.639, 8.443], [4.681, 8.892, 6.92], [5.628, 5.337, 7.177], [1.887, 1.902, 9.088], [3.78, 10.468, 5.11], [8.508, 8.907, 9.954], [2.537, 8.408, 11.336], [0.968, 10.014, 9.58], [5.675, 6.584, 20.584], [6.93, 3.082, 22.165], [8.541, 8.445, 17.009], [5.871, 3.331, 14.625], [8.398, 6.586, 20.77], [5.676, 3.083, 20.583], [5.638, 1.333, 22.54], [0.637, 10.082, 18.53], [5.636, 8.339, 22.539], [9.522, 1.395, 14.902], [1.874, 1.139, 18.505], [4.369, 5.138, 18.817], [0.383, 4.835, 22.532], [9.514, 8.335, 21.058], [4.602, 6.863, 16.822], [9.738, 8.275, 18.825], [4.789, 4.409, 15.853], [0.977, 2.982, 18.571], [5.743, 6.586, 18.506], [6.932, 10.081, 22.165], [5.149, 1.668, 15.747], [3.15, 3.085, 20.779], [5.679, 10.08, 20.582], [9.513, 4.834, 21.057], [0.384, 1.334, 22.532], [4.49, 1.048, 18.81], [8.4, 10.084, 20.771], [7.707, 2.853, 15.913], [9.872, 2.984, 17.397], [4.262, 8.337, 21.07], [4.784, 9.802, 16.855], [8.08, 8.333, 22.588], [2.825, 4.835, 22.592], [1.815, 8.421, 18.656], [5.637, 4.837, 22.54], [9.715, 4.23, 15.285], [8.078, 4.835, 22.584], [1.675, 10.083, 22.165], [1.634, 4.92, 18.484], [0.383, 8.334, 22.532], [2.307, 10.137, 16.417], [6.385, 9.488, 13.966], [3.269, 5.039, 17.016], [7.057, 5.497, 17.513], [8.807, 4.783, 17.11], [0.426, 6.579, 20.576], [4.631, 7.487, 14.03], [1.676, 6.582, 22.164], [6.932, 6.585, 22.165], [9.799, 10.092, 17.023], [9.782, 6.597, 16.682], [6.698, 5.031, 14.195], [9.513, 1.335, 21.059], [3.148, 10.087, 20.779], [2.824, 1.335, 22.594], [3.149, 6.586, 20.778], [0.423, 3.082, 20.577], [8.079, 1.333, 22.587], [4.264, 1.335, 21.07], [9.621, 5.1, 18.894], [6.023, 10.163, 18.532], [8.622, 1.295, 17.319], [3.51, 1.305, 17.134], [4.265, 4.837, 21.068], [7.057, 8.319, 18.341], [3.282, 8.376, 17.26], [4.482, 8.345, 18.943], [0.425, 10.08, 20.577], [8.396, 3.084, 20.771], [1.677, 3.084, 22.164], [2.822, 8.335, 22.592], [0.619, 6.654, 18.418], [7.895, 1.793, 11.823], [1.314, 3.55, 12.945], [2.018, 6.785, 16.769], [7.316, 10.259, 16.551], [3.966, 10.1, 14.089], [2.728, 3.087, 17.338], [7.259, 1.186, 18.664], [9.876, 1.201, 18.999], [8.627, 7.494, 11.216], [5.788, 10.491, 15.456], [5.644, 6.306, 15.189], [8.882, 10.689, 12.565], [2.292, 10.708, 14.567], [3.996, 3.795, 13.32], [9.96, 10.124, 10.755], [8.002, 5.354, 12.821], [0.437, 5.72, 14.892]]}, "run_times": ["melt and quench of 2 cells with the learned potential PET-MAD, 64 runs (161 atoms): 2,047 to 5,762 s each on 4 vCPUs (AMD EPYC, Intel Xeon).", "r²SCAN relaxation, 128 runs (161 atoms): 95 to 1,109 s each on 16 vCPUs (AMD EPYC, Intel Xeon).", "HSE06 single point, 4 runs (161 atoms): 437 to 727 s each on 16 vCPUs (AMD EPYC, Intel Xeon)."]}